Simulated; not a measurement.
{"film": "amorphous Ga–Zn oxide (Ga:Zn = 1:2)", "defect": "one added H", "method": "Plane-wave PAW DFT in VASP 6.6.1, with the potentials In_d, Ga_d_GW, Zn, O and H, at 450 eV, in a periodic amorphous cell of about 72 metal atoms, made self-consistent at the one k-point (¼, ¼, ¼). Each run begins with a rough one in PBEsol, which in a charged cell gives a BRMIX warning, as it starts from neutral atoms. Every run is a single point at a structure that r²SCAN relaxed in our DFT code, in a cell that a learned potential had quenched. A defect's structure is a minimum from a search about one site. It needn't be the lowest there, nor its charge the stable one. The cell has one defect for about 100 O, and a uniform background cancels any charge. Its O are matched to the perfect film's by the least movement, which also names any vacant site, and a distance from the defect is from the nearest of that site and its H. r²SCAN and LAK are meta-GGAs, and HSE06 is a screened hybrid. A quadrupole coupling, as NMR sees it, is C_Q = eQV_zz/h, where V_zz is the largest principal value in size of the electric field gradient at the nucleus, with the atoms at rest and no spin. η is that tensor's asymmetry, from 0 to 1, and near 1 the sign of C_Q means little. Q is 2.85783 for ²H, −25.58 for ¹⁷O, 772 for ¹¹⁵In, 107 for ⁷¹Ga and 122 for ⁶⁷Zn, in mb (Pyykkö, Mol. Phys. 116, 1328, 2018), the last good to 8%. The cores are frozen, so their polarisation is left out. The atoms described are any H, any hydroxyl's O, the nearest metal to any H on metal and, where electrons are trapped, the nearby metal or pair of metals whose spheres gain most s electrons in r²SCAN. Beside an H, those must also match the metals that hold the electrons in our DFT code. If that leaves no O or no metal, the most changed one is added, which is that within 4 Å whose 1s level the defect moves most, up or down. In, Ga and Zn count as bonded to O within 2.65, 2.35 and 2.5 Å, and to H within 2.45, 2.2 and 2.25, and H to O within 1.3.", "film's_making": "The film is modelled by 7 cubic, periodic and stoichiometric cells of 156 atoms, with no surface and no hydrogen of their own. A learned potential cooled each from a melt, at 30 K/ps from 1,900 to 700 K, at no pressure. Most compositions were cooled more slowly, but those like this one then tend to crystallise. 1 more of this film's cells was dropped for beginning to crystallise. r²SCAN relaxed the cells to zero pressure, though a cube keeps a shear stress of about 1 GPa, and aged them: it put a vacancy (neutral, and +2) or a proton at each O, or a hydride beside each metal atom, relaxed, undid that and relaxed again, and kept any form that was over 0.04 eV lower with no O–O or metal–metal bond. A wider search can still find lower ones. A sputtered or ALD film isn't made so, and its structure may differ.", "known_errors": "Against PySCF's r²SCAN with all electrons in 11 small molecules, the gradients at In, Ga and Zn were on average 10 to 12% too small with the usual potentials, and 2 to 4% with semicore ones, which free the next s and p shells. With either they were about 4% too small at O, and 3% too large at H. In four cells of amorphous InGaZnO₄, semicore potentials raised In's by 10%, Ga's by 9% and Zn's by 4%. No value here is corrected for that. In five defects' cells with the usual potentials, a cutoff of 600 eV or four k-points moved an element's in r²SCAN by under 1% on average. No larger cell was tried, and no second code has repeated a film.", "lab_check": "Against seven measured couplings of Zn, Ga and O in crystalline oxides and hydroxides, r²SCAN's median miss was 20%, which misses our bar of 15%, LAK's 20% and HSE06's 18%. r²SCAN's were 20 to 26% too small at three Ga, 43% at the one Zn, and up to 17% too large at three O. With semicore potentials, which we tried afterwards, its median miss was 18%. We found none at In or H, or in a film.", "series": "Quadrupole couplings: added H atoms in amorphous Ga–Zn oxide (Ga:Zn = 1:2)", "cell": {"name": "cell 6, site 147", "atoms_with_no_defect": "Ga24 Zn48 O84", "side_Å": 12.54, "film's_density_g/cm³": 5.14}, "charge": "−1", "hydrogen_is": "H on metal", "atoms_within_4_Å_of_the_defect_or_described_below,_by_their_numbers_in_this_cell,_xyz_in_Å": "H 156: 0.00 0.00 0.00; Zn 26: 0.57 -1.44 -0.55; Zn 68: -0.63 1.30 -0.82; Zn 35: -0.17 1.00 2.05; Zn 54: -2.29 -0.80 0.42; O 153: -1.41 -0.45 2.11; O 125: 2.53 -0.68 -0.24; O 142: 0.74 -2.18 1.32; O 133: 1.02 2.03 -1.37; O 81: -2.47 0.78 -0.79; O 84: -0.62 2.52 0.85; O 104: -1.56 -2.07 -0.90; Ga 21: 2.22 -1.03 1.58; O 147: 1.68 0.50 2.39; Zn 48: 2.79 1.17 -0.86; Zn 64: -0.89 -1.67 -2.66; O 132: 1.04 -2.27 -2.27; Zn 57: 1.13 3.31 0.51; Ga 16: -0.77 -1.97 2.91", "about_this_form": ["The perfect film here is a lower form of the cell, to which the search for this defect led.", "This form came from a search for H on metal, which usually isn't the lowest at this charge: in r²SCAN a hydroxyl beside a metal–metal bond is often lower."], "nuclei": [{"nucleus": "²H of atom 156", "is": "an H on metal", "neighbours_(and_how_many_O_each_metal_has)": "Zn at 1.64 Å (4 O), Zn at 1.66 Å (3 O); nearest O at 2.58 and 2.62 Å", "C_Q_MHz": {"r²SCAN": 0.073, "LAK": 0.074, "HSE06": 0.075}, "η": {"r²SCAN": 0.32, "LAK": 0.32, "HSE06": 0.34}}, {"nucleus": "¹⁷O of atom 104", "is": "the most changed O within 4 Å", "neighbours_(and_how_many_O_each_metal_has)": "Zn at 1.93 Å (4 O), Zn at 1.97 Å (4 O), Zn at 2.14 Å (5 O), Zn at 2.24 Å (4 O)", "from_the_defect_Å": 2.74, "in_the_perfect_film": "Zn at 1.91 Å (4 O), Zn at 1.92 Å (4 O), Zn at 2.05 Å (4 O), Zn at 2.06 Å (4 O)", "moved_from_there_Å": 1.36, "in_the_perfect_film_in_r²SCAN": {"C_Q_MHz": 1.77, "η": 0.69}, "C_Q_MHz": {"r²SCAN": 2.36, "LAK": 2.22, "HSE06": 2.47}, "η": {"r²SCAN": 0.92, "LAK": 0.97, "HSE06": 0.88}}, {"nucleus": "⁶⁷Zn of atom 26", "is": "the nearest metal to an H on metal", "neighbours": "O at 1.97, 2.02, 2.13 and 2.24 Å; H at 1.64 Å; nearest metal Zn at 2.57 Å", "from_the_defect_Å": 1.64, "in_the_perfect_film": "O at 1.92, 1.96, 1.97 and 1.99 Å; nearest metal Zn at 2.65 Å", "moved_from_there_Å": 0.28, "in_the_perfect_film_in_r²SCAN": {"C_Q_MHz": 30.0, "η": 0.33}, "C_Q_MHz": {"r²SCAN": -14.1, "LAK": -14.7, "HSE06": -14.8}, "η": {"r²SCAN": 0.43, "LAK": 0.41, "HSE06": 0.39}}], "other_atoms_within_4_Å": {"columns": "the atom (and its neighbours), its distance from the defect in Å, C_Q in MHz in the perfect film in r²SCAN, the same here in r²SCAN, LAK and HSE06, and η here in r²SCAN", "rows": ["Zn 68 (3 O and 1 H, was 4 O) 1.66 38.6 -30.4 -30.0 -31.8 0.51", "Zn 35 (4 O) 2.29 10.4 11.1 11.2 11.1 0.79", "Zn 54 (4 O) 2.47 28.8 -14.7 -14.9 -15.2 0.22", "O 153 (GaZn2) 2.58 4.32 4.36 4.16 4.43 0.44", "O 125 (GaZn3) 2.63 1.62 2.67 2.58 2.74 0.41", "O 142 (Ga2Zn2) 2.65 4.08 3.73 3.50 3.86 0.95", "O 133 (Zn4) 2.66 4.02 3.20 2.99 3.31 0.75", "O 81 (Zn4) 2.71 -2.02 -2.69 -2.59 -2.73 0.39", "O 84 (GaZn3) 2.73 -3.06 -2.85 -2.71 -3.02 0.49", "Ga 21 (4 O) 2.92 19.2 15.5 15.5 16.2 0.82", "O 147 (GaZn2) 2.96 3.69 3.56 3.27 3.74 0.83", "Zn 48 (5 O) 3.14 12.8 14.7 15.1 15.0 0.53", "Zn 64 (4 O) 3.26 19.0 19.4 19.7 19.9 0.68", "O 132 (Zn4) 3.38 3.23 3.86 3.66 4.00 0.33", "Zn 57 (5 O) 3.54 -23.3 -21.4 -21.8 -22.1 0.47", "Ga 16 (5 O) 3.60 24.9 -25.6 -25.9 -26.7 0.95"]}, "run_times": ["r²SCAN ground state, with core levels and field gradients, in VASP, 2 runs (156 to 157 atoms): 408 to 489 s each on 16 vCPUs (AMD EPYC, Intel Xeon).", "LAK ground state, with core levels and field gradients, in VASP (157 atoms): 488 s on 16 vCPUs (AMD EPYC).", "HSE06 ground state, with core levels and field gradients, in VASP (157 atoms): 2,622 s on 16 vCPUs (Intel Xeon)."]}